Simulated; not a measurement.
{"formula": "Tl3Sm2DyS6", "space_group": "C2/m", "property": "refractive index and optical absorption", "method": {"name": "r²SCAN+rVV10 by independent particles, moved to HSE06's gap, without excitons, local fields, phonons or spin–orbit coupling", "program": "our DFT code", "known_error": "We have no test with 4f electrons held in the core, and in our tests on 54 other crystals with direct gaps over 1.2 eV, it missed the refractive index measured below the gap by 3% on average."}, "notes": ["If p, d or f levels of Tl form a band edge, spin–orbit coupling mixes them, which can brighten a weak or forbidden transition, though not one that parity forbids, and can shrink the spread between polarisations. The 4f electrons of Sm and Dy are held in the core, so every transition from or to them is missing, and the real crystal can absorb light below these onsets.", "The onsets share the error of HSE06's gap. In our tests on six semiconductors with 4f electrons in the core, HSE06's gap was narrower than the measured one, mostly an edge of absorption, by 0.35 eV on average and by up to 0.6.", "Coordinates of k are in the reciprocal axes of the conventional cell.", "The remaining notes are on the crystal's structure and ground state.", "Sm and Dy are calculated as trivalent, with their 4f electrons held in the core, so those moments and levels are left out. Their PAW files are pslibrary's, regenerated with an added f projector that was set by agreement with VASP.", "Sm's empty 4f level may really lie below the conduction band, and narrow the gap.", "The gap in r²SCAN+rVV10 is typically 20 to 30% too narrow, by our tests.", "The ground state's values with spin–orbit coupling are our DFT code's without it, plus the changes that VASP finds in r²SCAN, since our DFT code can't add it with our PAW files that hold 4f electrons in the core."], "caution": "Some of these results are doubtful; see the notes after them.", "structure": {"cell": {"a": 7.014, "b": 12.148, "c": 7.805, "beta": 107.43}, "sites": [["Tl", "2a", 0, 0, 0], ["Tl", "4g", 0, 0.3325, 0], ["Sm", "4h", 0, 0.1667, 0.5], ["Dy", "2d", 0, 0.5, 0.5], ["S", "4i", 0.2405, 0, 0.7039], ["S", "8j", 0.2314, 0.3363, 0.7025]], "relaxed_in": "r²SCAN+rVV10", "starting_structure": "a calculated one from the Alexandria database"}, "values": {"refractive_index_at_long_wavelengths": 2.59, "electronic_permittivity": 6.72, "refractive_index_at_589_nm": 2.78, "refractive_index_at_589_nm_by_polarisation": {"along b": 2.76, "along a": 2.76, "perpendicular to the ab plane": 2.83}, "birefringence_at_long_wavelengths": 0.057, "birefringence_at_589_nm": 0.072, "abbe_number": null, "onset_of_direct_absorption_at_1_per_μm_eV": 3.07, "onset_above_band_gap_eV": 0.85, "onset_of_direct_absorption_at_10_per_μm_eV": 3.71, "direct_absorption_at_589_nm_per_μm": 0, "efficiency_of_an_ideal_solar_cell_0.5_μm_thick_by_direct_absorption_percent": 2.7}, "ground_state": {"method": "r²SCAN+rVV10", "program": "our DFT code", "energy_above_hull_meV_per_atom": 1, "magnetic_order_without_4f_moments": "none"}, "notes_on_the_results": {"notes": ["Every transition is moved up by 0.39 eV, which makes the least direct gap 2.65 eV, as in HSE06. The band gap in HSE06 is 2.22 eV, and without phonons nothing is absorbed between the two.", "The transition across r²SCAN+rVV10's least direct gap, at the zone-boundary point k = (0, 0, 0.5), is weak: its Kane energy 2|p|²/m is 0.03 eV, as a mean over polarisations. That is summed over the 2 transitions within about 0.03 eV of the lowest. The first transition at that point whose mean Kane energy is 1 eV or more lies 1.58 eV higher.", "Direct absorption that is under 1 per μm, but can still matter in a thick piece, begins at the least direct gap of 2.65 eV.", "Some polarisation reaches 1 per μm at 3.04 eV, and at 3.17 eV all of them do, a spread of 0.13 eV. The first polarisation lies perpendicular to the ab plane and the last along a, 86° apart.", "Up to 10 eV, the mean ε₂, smoothed by 0.1 eV, has peaks of 13 at 4.5 eV, 14 at 5.1 eV and 3.5 at 8.1 eV.", "The mean index rises by 0.1628 from 656 to 486 nm, for an Abbe number of 10.9, which doesn't count, since the crystal absorbs at or near those wavelengths.", "Sunlight (AM1.5G) offers 10.3 mA/cm² above the band gap of 2.22 eV, of which a film 500 nm thick on a mirror, with no reflection at its front, absorbs 1.5 by direct transitions. With only the radiative loss of a perfect absorber with that gap, a film's efficiency would be 2.7%. With so indirect a gap a real film also absorbs with a phonon's help, as silicon does, and could be far more efficient.", "Spin–orbit coupling, which is left out, narrows the least direct gap by an estimated 0.19 eV, and may move the onsets by as much."]}, "run_times": {"this_property": ["Our DFT code, HSE06 single point with band energies (12 atoms, 30 k-points, bands at 5 k-points): 3.7 min on 16 vCPUs (Intel Xeon).", "Our DFT code, r²SCAN+rVV10 single point with independent-particle optics (12 atoms, 63 k-points, 127 bands, k·p interpolation between the k-points): 5.0 min on 4 vCPUs (Intel Xeon).", "Our DFT code, r²SCAN+rVV10 single point with independent-particle optics (12 atoms, 63 k-points, 1 k-point for the optics, 37 empty bands): 76 s on 4 vCPUs (Intel Xeon).", "Together these used 84 vCPU-minutes."]}}